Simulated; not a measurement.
{"formula": "CeVO4", "space_group": "I4_1/amd", "property": "formation and cohesive energy", "units": {"formation energy": "eV per atom", "cohesive energy": "eV per atom"}, "notes": ["The measured volume is a single paper's, mostly at room temperature, and other papers' can differ from it by 1 or 2%.", "These energies are for 0 K, without zero-point motion, and without spin–orbit coupling unless their method names it.", "The starting structure is a measured one from the Crystallography Open Database, with 12 atoms in the primitive cell.", "The ground states with a U are in r²SCAN+U (U = 1 eV on Ce and 1 eV on V) and PBE+U (U = 2.4 eV on V).", "Each ground state has the lowest of a few collinear magnetic orders, which needn't be the real crystal's.", "A method without structure_from relaxed the crystal itself. Its time sums all of its runs on this crystal, with any search of magnetic orders. A method with structure_from starts from that ground state, whose runs its time leaves out, and so does one with relaxed_again_from, which then relaxes the crystal by its own method. Runs on elements and free atoms, which many crystals share, are mostly left out too. Machines differ, so like runs' times can differ severalfold. K-points are counted before symmetry."], "notes_on_several_methods": [{"methods": ["LDA", "BLYP", "PBE", "PBEsol", "revPBE", "RPBE", "optB86b-vdW", "optB88-vdW", "PBE+D3", "rev-vdW-DF2", "revPBE+D3", "rVV10", "vdW-DF3-opt2", "MS2", "revTPSS", "r²SCAN", "r²SCAN+D3", "r²SCAN+D4", "r²SCAN+rVV10", "SCAN"], "note": "The ground state's runs didn't search the filling of the open d or f shell, so a state of lower energy, perhaps with a gap, may have been missed."}], "calculated": {"the local density approximation": [{"method": "LDA", "program": "our DFT code", "notes": ["Its PAW files were made for PBE, and in tests two programs' LDA formation energies typically differed by 0.01 eV per atom, and by 0.02 in oxides."], "values": {"formation energy": -3.227}, "volume_above_measured_percent": -7.2, "magnetic_order": "ferromagnetic", "vCPU_hours": 5.0, "longest_run": "Our DFT code, LDA relaxation (24 atoms, 288 k-points, spin-polarised, 5 steps): 3.4 min on 16 vCPUs (AMD EPYC)"}], "GGAs": [{"method": "BLYP", "program": "our DFT code", "values": {"formation energy": -3.173}, "volume_above_measured_percent": 3.9, "magnetic_order": "ferromagnetic", "vCPU_hours": 24, "longest_run": "Our DFT code, BLYP single point (24 atoms, 256 k-points, spin-polarised): 27 min on 16 vCPUs (AMD EPYC)"}, {"method": "PBE", "program": "our DFT code", "values": {"formation energy": -2.984}, "volume_above_measured_percent": -0.4, "magnetic_order": "ferromagnetic", "vCPU_hours": 2.7, "longest_run": "Our DFT code, PBE single point (24 atoms, 256 k-points, spin-polarised): 1.8 min on 16 vCPUs (AMD EPYC)"}, {"method": "PBEsol", "program": "our DFT code", "values": {"formation energy": -2.999}, "volume_above_measured_percent": -4.5, "magnetic_order": "ferromagnetic", "vCPU_hours": 3.7, "longest_run": "Our DFT code, PBEsol relaxation (24 atoms, 256 k-points, spin-polarised, 5 steps): 6.3 min on 16 vCPUs (Intel Xeon)"}, {"method": "revPBE", "program": "our DFT code", "values": {"formation energy": -2.865}, "volume_above_measured_percent": 2.6, "magnetic_order": "ferromagnetic", "vCPU_hours": 2.3, "longest_run": "Our DFT code, revPBE single point (24 atoms, 64 k-points, spin-polarised, light settings): 1.7 min on 16 vCPUs (AMD EPYC)"}, {"method": "RPBE", "program": "our DFT code", "values": {"formation energy": -2.869}, "volume_above_measured_percent": 3.7, "magnetic_order": "ferromagnetic", "vCPU_hours": 2.3, "longest_run": "Our DFT code, RPBE single point (12 atoms, 8×8×8 k-mesh, spin-polarised): 1.7 min on 4 vCPUs (AMD EPYC)"}], "GGAs with dispersion forces": [{"method": "BEEF-vdW", "program": "VASP 6.6.1", "values": {"formation energy": -3.037}, "volume_above_measured_percent": 3.5, "magnetic_order": "antiferromagnetic, undecided"}, {"method": "optB86b-vdW", "program": "VASP 6.6.1", "values": {"formation energy": -3.119}, "volume_above_measured_percent": -2.5, "magnetic_order": "ferromagnetic"}, {"method": "optB88-vdW", "program": "VASP 6.6.1", "values": {"formation energy": -3.224}, "volume_above_measured_percent": -1.2, "magnetic_order": "ferromagnetic"}, {"method": "PBE+D3", "program": "our DFT code", "values": {"formation energy": -2.965}, "volume_above_measured_percent": -2.5, "magnetic_order": "ferromagnetic", "vCPU_hours": 3.8, "longest_run": "Our DFT code, PBE+D3 relaxation (24 atoms, 108 k-points, spin-polarised, 5 steps): 2.8 min on 16 vCPUs (Intel Xeon)"}, {"method": "rev-vdW-DF2", "program": "VASP 6.6.1", "values": {"formation energy": -3.113}, "volume_above_measured_percent": -2.2, "magnetic_order": "ferromagnetic"}, {"method": "revPBE+D3", "program": "our DFT code", "values": {"formation energy": -2.836}, "volume_above_measured_percent": -2.2, "magnetic_order": "ferromagnetic", "vCPU_hours": 3.0, "longest_run": "Our DFT code, revPBE+D3 relaxation (24 atoms, 108 k-points, spin-polarised, 5 steps): 3.5 min on 16 vCPUs (Intel Xeon)"}, {"method": "rVV10", "program": "VASP 6.6.1", "values": {"formation energy": -3.175}, "volume_above_measured_percent": 0.6, "magnetic_order": "ferromagnetic"}, {"method": "vdW-DF3-opt2", "program": "VASP 6.6.1", "values": {"formation energy": -3.142}, "volume_above_measured_percent": -2.7, "magnetic_order": "ferromagnetic"}], "meta-GGAs": [{"method": "MS2", "program": "VASP 6.6.1", "notes": ["In our tests on magnetic metals, MS2's runs in VASP on one structure settled in states up to 0.17 eV per atom apart."], "values": {"formation energy": -3.059}, "volume_above_measured_percent": -0.9, "magnetic_order": "ferromagnetic, undecided"}, {"method": "revTPSS", "program": "VASP 6.6.1", "notes": ["In our tests this functional took one or more elements, which it isn't run on, to energies that seem too low by over 0.1 eV per atom. A compound could do the same."], "values": {"formation energy": -2.932}, "volume_above_measured_percent": -1.2, "magnetic_order": "ferromagnetic"}, {"method": "r²SCAN", "program": "our DFT code", "values": {"formation energy": -3.245, "cohesive energy": 6.58}, "volume_above_measured_percent": -0.2, "magnetic_order": "ferromagnetic, undecided", "vCPU_hours": 11, "longest_run": "Our DFT code, r²SCAN relaxation (24 atoms, 108 k-points, spin-polarised, 6 steps): 7.4 min on 16 vCPUs (Intel Xeon)"}, {"method": "r²SCAN+D3", "program": "our DFT code", "values": {"formation energy": -3.236}, "volume_above_measured_percent": -1.1, "magnetic_order": "ferromagnetic, undecided", "vCPU_hours": 37, "longest_run": "Our DFT code, r²SCAN+D3 single point (24 atoms, 256 k-points, spin-polarised): 35 min on 16 vCPUs (Intel Xeon)"}, {"method": "r²SCAN+D4", "program": "our DFT code", "values": {"formation energy": -3.286}, "volume_above_measured_percent": -0.8, "magnetic_order": "antiferromagnetic", "vCPU_hours": 16, "longest_run": "Our DFT code, r²SCAN+D4 single point with band energies (24 atoms, 256 k-points, bands at 207 k-points, spin-polarised): 11 min on 32 vCPUs (Intel Xeon)"}, {"method": "r²SCAN+rVV10", "program": "our DFT code", "values": {"formation energy": -3.264, "cohesive energy": 6.71}, "volume_above_measured_percent": -1.4, "magnetic_order": "ferromagnetic, undecided", "vCPU_hours": 16, "longest_run": "Our DFT code, r²SCAN+rVV10 relaxation (24 atoms, 108 k-points, spin-polarised, 6 steps): 8.2 min on 32 vCPUs (Intel Xeon)"}, {"method": "SCAN", "program": "VASP 6.6.1", "values": {"formation energy": -3.269}, "volume_above_measured_percent": -1.4, "magnetic_order": "ferromagnetic", "notes_on_the_results": {"notes": ["Its formation energy is from fcc Ce (space group Fm-3m), bcc V (space group Im-3m, ferromagnetic in SCAN, unlike the real metal) and O₂ molecules."]}}], "functionals with a Hubbard U": [{"method": "PBE+U", "program": "our DFT code", "is_fitted_to_such_measurements": true, "notes": ["The reference energies of O₂, F₂, Cl₂ and each metal with a U, and most values of U, were fitted to measured formation enthalpies, which may have included this crystal's."], "values": {"formation energy": -3.132}, "volume_above_measured_percent": -0.5, "magnetic_order": "ferromagnetic", "vCPU_hours": 11, "longest_run": "Our DFT code, PBE+U relaxation (24 atoms, 256 k-points, spin-polarised, 13 steps): 20 min on 16 vCPUs (Intel Xeon)"}, {"method": "r²SCAN+U", "program": "our DFT code", "is_fitted_to_such_measurements": true, "notes": ["The reference energies of O₂, F₂, Cl₂ and each metal with a U, and most values of U, were fitted to measured formation enthalpies, which may have included this crystal's."], "values": {"formation energy": -3.194}, "volume_above_measured_percent": 0.7, "magnetic_order": "antiferromagnetic, undecided", "vCPU_hours": 1.1, "longest_run": "Our DFT code, r²SCAN+U search for the lowest filling of the orbitals (12 atoms, 3×3×3 k-mesh, spin-polarised, light settings): 95 s on 4 vCPUs (AMD EPYC)"}], "hybrid functionals": [{"method": "B3LYP", "program": "our DFT code", "notes": ["Elemental Ce has several states of the f electrons in B3LYP, and we haven't checked that the lowest is found. So a formation energy is less sure than usual."], "values": {}, "volume_above_measured_percent": 3.1, "magnetic_order": "antiferromagnetic", "vCPU_hours": 80, "longest_run": "Our DFT code, B3LYP relaxation (24 atoms, 32 k-points, spin-polarised, 6 steps): 51 min on 16 vCPUs (AMD EPYC)", "notes_on_the_results": {"notes": ["Its formation energy is from double hcp Ce (space group P6_3/mmc, ferromagnetic in the lowest state that our search found in B3LYP; B3LYP puts this form 18 meV per atom lower than fcc Ce), bcc V (space group Im-3m) and O₂ molecules."]}}, {"method": "HSE06", "program": "our DFT code", "notes": ["Elemental Ce has several states of the f electrons in HSE06, and we haven't checked that the lowest is found. So a formation energy is less sure than usual."], "values": {"formation energy": -3.158}, "volume_above_measured_percent": 0.3, "magnetic_order": "antiferromagnetic, undecided", "vCPU_hours": 50, "longest_run": "Our DFT code, HSE06 relaxation (24 atoms, 32 k-points, spin-polarised, 7 steps): 19 min on 16 vCPUs (AMD EPYC)", "notes_on_the_results": {"notes": ["Its formation energy is from distorted fcc Ce (space group I4/mmm, ferromagnetic in the lowest state that our search found in HSE06), bcc V (space group Im-3m, ferromagnetic in the lowest state that our search found in HSE06, unlike the real metal; the moments lower it by about 35 meV per atom) and O₂ molecules."]}}, {"method": "HSE06+D3", "program": "our DFT code", "notes": ["Elemental Ce has several states of the f electrons in HSE06+D3, and we haven't checked that the lowest is found. So a formation energy is less sure than usual."], "values": {"formation energy": -3.132}, "volume_above_measured_percent": -2.0, "magnetic_order": "antiferromagnetic", "vCPU_hours": 39, "longest_run": "Our DFT code, HSE06+D3 relaxation (24 atoms, 32 k-points, spin-polarised, 5 steps): 26 min on 16 vCPUs (Intel Xeon)", "notes_on_the_results": {"notes": ["Its formation energy is from distorted fcc Ce (space group I4/mmm, ferromagnetic in the lowest state that our search found in HSE06+D3), bcc V (space group Im-3m, ferromagnetic in the lowest state that our search found in HSE06+D3, unlike the real metal; the moments lower it by about 35 meV per atom) and O₂ molecules."]}}, {"method": "HSEsol", "program": "our DFT code", "notes": ["Elemental Ce has several states of the f electrons in HSEsol, and we haven't checked that the lowest is found. So a formation energy is less sure than usual."], "values": {"formation energy": -3.209}, "volume_above_measured_percent": -2.2, "magnetic_order": "antiferromagnetic", "vCPU_hours": 42, "longest_run": "Our DFT code, HSEsol relaxation (24 atoms, 32 k-points, spin-polarised, 6 steps): 23 min on 16 vCPUs (AMD EPYC)", "notes_on_the_results": {"notes": ["Its formation energy is from fcc Ce (space group Fm-3m, ferromagnetic in the lowest state that our search found in HSEsol), bcc V (space group Im-3m, ferromagnetic in the lowest state that our search found in HSEsol, unlike the real metal) and O₂ molecules."]}}, {"method": "PBE0", "program": "our DFT code", "notes": ["Elemental Ce has several states of the f electrons in PBE0, and we haven't checked that the lowest is found. So a formation energy is less sure than usual."], "values": {}, "volume_above_measured_percent": 0.3, "magnetic_order": "antiferromagnetic", "vCPU_hours": 60, "longest_run": "Our DFT code, PBE0 relaxation (24 atoms, 32 k-points, spin-polarised, 5 steps): 30 min on 16 vCPUs (AMD EPYC)", "notes_on_the_results": {"notes": ["Its formation energy is from double hcp Ce (space group P6_3/mmc, ferromagnetic in the lowest state that our search found in PBE0; PBE0 puts this form 16 meV per atom lower than fcc Ce), bcc V (space group Im-3m) and O₂ molecules."]}}, {"method": "r²SCAN0", "program": "our DFT code", "notes": ["Elemental Ce has several states of the f electrons in r²SCAN0, and we haven't checked that the lowest is found. So a formation energy is less sure than usual."], "values": {}, "volume_above_measured_percent": -0.6, "magnetic_order": "antiferromagnetic", "vCPU_hours": 69, "longest_run": "Our DFT code, r²SCAN0 relaxation (24 atoms, 32 k-points, spin-polarised, 6 steps): 34 min on 16 vCPUs (AMD EPYC)", "notes_on_the_results": {"notes": ["Its formation energy is from distorted fcc Ce (space group I4/mmm, ferromagnetic in the lowest state that our search found in r²SCAN0), bcc V (space group Im-3m) and O₂ molecules."]}}, {"method": "r²SCANh", "program": "our DFT code", "notes": ["Elemental Ce has several states of the f electrons in r²SCANh, and we haven't checked that the lowest is found. So a formation energy is less sure than usual."], "values": {}, "volume_above_measured_percent": 0.0, "magnetic_order": "antiferromagnetic", "vCPU_hours": 68, "longest_run": "Our DFT code, r²SCAN single point with band energies (24 atoms, 256 k-points, bands at 208 k-points, spin-polarised): 40 min on 16 vCPUs (AMD EPYC)", "notes_on_the_results": {"notes": ["Its formation energy is from double hcp Ce (space group P6_3/mmc, ferrimagnetic in the lowest state that our search found in r²SCANh; r²SCANh puts this form 228 meV per atom lower than fcc Ce), bcc V (space group Im-3m) and O₂ molecules."]}}]}, "without_a_value": [{"methods": ["AM05 in VASP", "vdW-DF2 in VASP", "vdW-DF-cx in VASP", "r²SCAN in VASP"], "why": "It gave no result. The electrons settled in another state when the bands were calculated."}, {"methods": ["LAK in VASP"], "why": "It gave no result. It was stopped before it finished."}, {"methods": ["OFR2 in VASP"], "why": "Our set-up doesn't run it."}]}